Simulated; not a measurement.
{"formula": "Ag3SiF7", "space_group": "Cm", "property": "Seebeck coefficient against doping and temperature", "of": {"carriers": "electrons"}, "method": {"name": "Boltzmann equation at a constant relaxation time, on HSE06's bands with spin–orbit coupling, as our own script fitted them to its levels and r²SCAN's", "program": "The DFT code and BoltzTraP2 26.3.1", "known_error": "In our only tests with gaps over 1 eV in r²SCAN, on three oxides and TiCoSb, whose gaps reach 2.2 eV, it fell short of all 14 measured coefficients, typically by a third."}, "notes": ["BoltzTraP2 interpolated the bands from 211 k-points that symmetry leaves distinct, and misses further points near the edges by about 1 meV.", "Each mass is that of one parabolic band with as many electrons and the same conductivity or Seebeck coefficient.", "The values without an axis are for grains of all orientations side by side. In so low a symmetry the axes are the conductivity's principal ones, which are found anew at each doping and temperature.", "While one sign of carrier conducts, the coefficient depends on how the relaxation time changes with energy, and not on its length. The second set of values has scattering in proportion to the density of states, which in doped crystals missed measurements by more, nearly always falling short, and sometimes had the wrong sign.", "The highest power factor is sought among the dopings of 10¹⁷ to 10²¹ per cm³ that give the coefficient the carriers' own sign, and leave the Fermi level within 0.5 eV of the gap.", "Doping only moves the Fermi level in the static crystal's bands, which is crude at 10²¹ per cm³. Phonon drag and polarons are left out, and whether the crystal can be so doped or so heated isn't calculated.", "The remaining notes are on the crystal's structure and ground state.", "r²SCAN puts Cu's and Ag's filled d levels too high, so such a compound's gap is typically 1 to 2 eV too narrow, and can close."], "caution": "Some of these results are doubtful; see the notes after them.", "values": {"net_doping_per_cm3": [1e+18, 1e+19, 1e+20, 1e+21], "seebeck_coefficient_microvolt_per_K": {"300 K": [-430, -238, -82, null], "600 K": [-520, -324, -144, null], "900 K": [-574, -376, -189, null]}, "seebeck_coefficient_with_scattering_by_density_of_states_microvolt_per_K": {"300 K": [-381, -193, -56, null], "600 K": [-472, -277, -106, null], "900 K": [-524, -327, -144, null]}, "seebeck_coefficient_by_axis_microvolt_per_K": {"best conducting": {"300 K": [-430, -238, -82, null], "600 K": [-521, -324, -145, null], "900 K": [-574, -377, -189, null]}, "second": {"300 K": [-430, -237, -82, null], "600 K": [-520, -324, -144, null], "900 K": [-574, -376, -189, null]}, "third": {"300 K": [-430, -238, -82, null], "600 K": [-520, -324, -144, null], "900 K": [-573, -376, -188, null]}}, "conductivity_over_relaxation_time_1e18_per_ohm_m_s": {"300 K": [0.045, 0.45, 4.4, null], "600 K": [0.044, 0.44, 4.3, null], "900 K": [0.043, 0.43, 4.2, null]}, "conductivity_over_relaxation_time_by_axis_1e18_per_ohm_m_s": {"best conducting": {"300 K": [0.047, 0.47, 4.6, null], "600 K": [0.046, 0.46, 4.5, null], "900 K": [0.045, 0.45, 4.4, null]}, "second": {"300 K": [0.047, 0.47, 4.6, null], "600 K": [0.046, 0.46, 4.5, null], "900 K": [0.045, 0.45, 4.4, null]}, "third": {"300 K": [0.042, 0.42, 4.1, null], "600 K": [0.041, 0.41, 4.0, null], "900 K": [0.04, 0.4, 3.9, null]}}, "fermi_level_above_the_conduction_band_bottom_eV": {"300 K": [-0.06, 0.0, 0.12, null], "600 K": [-0.18, -0.06, 0.1, null], "900 K": [-0.32, -0.14, 0.07, null]}, "conductivity_mass_in_electron_masses": {"300 K": [0.62, 0.62, 0.64, null], "600 K": [0.64, 0.64, 0.65, null], "900 K": [0.65, 0.65, 0.67, null]}, "seebeck_mass_in_electron_masses": {"300 K": [0.61, 0.61, 0.62, null], "600 K": [0.62, 0.62, 0.62, null], "900 K": [0.62, 0.62, 0.62, null]}, "highest_power_factor_over_relaxation_time_1e10_W_per_m_K2_s": {"300 K": 3.3, "600 K": 9.0, "900 K": 16}, "doping_at_that_power_factor_per_cm3": {"300 K": 4e+19, "600 K": 1e+20, "900 K": 2e+20}, "seebeck_coefficient_at_that_power_factor_microvolt_per_K": {"300 K": -133, "600 K": -134, "900 K": -137}, "gap_of_these_bands_eV": 2.96}, "structure": {"cell": {"a": 7.152, "b": 7.198, "c": 5.945, "beta": 111.52}, "sites": [["Ag", "2a", 0, 0, 0], ["Ag", "4b", 0.0599, 0.2254, 0.4437], ["Si", "2a", 0.5027, 0, 0.9668], ["F", "2a", -0.0767, 0, 0.5881], ["F", "2a", 0.3993, 0, 0.1877], ["F", "2a", 0.6093, 0, 0.7573], ["F", "4b", 0.168, 0.3337, 0.1284], ["F", "4b", 0.3427, 0.1677, 0.8193]], "relaxed_in": "r²SCAN", "starting_structure": "a calculated one from the Alexandria database"}, "ground_state": {"method": "r²SCAN", "program": "dft", "energy_above_hull_meV_per_atom": 26, "magnetic_order": "none"}, "notes_on_the_results": {"notes": ["The bands are r²SCAN's, corrected by a fit to HSE06's own levels at 45 k-points. Near the edges the fit misses a point that is left out of it by about 3 meV, on average.", "The bands have a gap of 2.96 eV, against a gap of 1.61 eV in r²SCAN with spin–orbit coupling.", "Within 0.3 eV of their bottom, the conduction bands have minima at Γ (one valley).", "A null Seebeck coefficient at one doping is where the Fermi level would lie over 0.5 eV beyond the gap, which wasn't calculated.", "The remaining notes are on the crystal's structure and ground state.", "The crystal's relaxation moved far from the starting structure."]}, "run_times": {"this_property": ["r²SCAN+SOC single point with band energies, 5 runs (11 atoms, 75 k-points): from 13 s (bands at 15 k-points) to 27 s (bands at 88 k-points) on 16 vCPUs (AMD EPYC), summing to 95 s.", "Gaussian-process model of a hybrid's correction to the bands, 3 runs: 2 s each on 4 vCPUs (AMD EPYC), summing to 6 s.", "HSE06+SOC single point with band energies, 2 runs (11 atoms, 45 k-points, light settings): 1.7 min (bands at 12 k-points) and 2.0 min (bands at 18 k-points) on 16 vCPUs (AMD EPYC).", "BoltzTraP2, band interpolation and Boltzmann transport (11 atoms, 18 bands, 211 irreducible k-points): 9 s on 4 vCPUs (AMD EPYC).", "BoltzTraP2, band interpolation and search for valleys (11 atoms, 18 bands, 211 irreducible k-points): 3 s on 4 vCPUs (AMD EPYC).", "Together these used 85 vCPU-minutes."]}}